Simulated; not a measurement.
{"stack_from_the_bottom_up": "Cu(001) | about 3 O atoms per nm² | Cu(001)", "subject": "The electrical resistance and the adhesion of a join that holds foreign atoms, such as an etch, a precursor or the air leaves, as at the floor of a via in a chip's wiring.", "series": ["Conductors on both sides of about 3 O atoms per nm² (what changes is the conductor)", "O between two crystals of Cu(001) (what changes is its amount)"], "method": {"structure": "Plane-wave PAW r²SCAN in our DFT code, at 0 K, with a smooth cutoff centred on 540 eV and no spin–orbit coupling. The slab has 127 atoms and 58 Å², with vacuum beyond it and a dipole correction. Its crystals share one plane lattice, at which each bulk was relaxed along the normal. Each lead's outer planes keep that bulk's spacing, and the upper ones move as one block. The rest was relaxed with 16 k-points in the plane and 0.2 eV of Gaussian smearing, without spin.", "search": "The learned potentials PET-MAD-XS and PET-MAD proposed forms, in 990 relaxations and short anneals. Those varied each crystal's translation and twin, the foreign atoms' places, and the number of each lead's atoms at its face (by whole formula units), which come from or go to its bulk. 4 of 4 independent searches ended within 0.01 J/m² of PET-MAD's lowest. r²SCAN relaxed 14 forms, and the lowest that kept both leads' crystals whole is given. The faces, their orientation and the repeat were chosen, and the foreign atoms were kept at the join and from forming a gas's molecules, so their loss wasn't tried.", "resistance": "Landauer transmission at zero bias between two semi-infinite perfect crystals, from plane-wave PAW DFT in our DFT code, in r²SCAN, PBEsol and LAK (the meta-GGA of Lebeda, Aschebrock and Kümmel), all on one structure. The junction's potential comes from a slab of 217 atoms, with about 15 Å or more of each crystal, k-points that span 38 Å or more, a Gaussian smearing of 0.1 eV and no search for lower electronic states. Each crystal's potential comes from a bulk run of its own. The plane waves fade out smoothly around 540 eV in r²SCAN, 510 eV in PBEsol and 570 eV in LAK. The conductance per area, G, is averaged over the electrons' energies at 300 K, with the atoms at rest, and is summed over 74 inequivalent k-points in r²SCAN, on a fixed mesh of 12×12. With G₁ and G₂ the perfect crystals' ballistic conductances, the specific resistance is 1/G − (1/G₁ + 1/G₂)/2, a formula that takes the arriving electrons' directions to be randomised. 1 fΩ m² is 10⁻¹⁵ Ω m².", "adhesion": "The work of separation is the least that was found for a cut at the join, with the foreign atoms free to take any place on either face, so a fast crack may need more. The leads' atoms only relax after each such move, though that can rebuild a face. None comes from or goes to the bulk on parting, so the faces keep any vacancies of the join. The potentials relaxed 697 partings, and r²SCAN their best 6. Those came from two independent searches, whose works differed by 0.02 J/m² (0.8%). They tried other places for the foreign atoms only in cuts that ran among them or within about a plane of the nearest, though then from any depth, and only relaxed the other cuts. Each half keeps the stack's plane lattice, and was shaken and relaxed by r²SCAN, with no other search for reconstructions. The energies are single points with 30 k-points and 0.15 eV of smearing, extrapolated to none, each with a search for lower electronic states, which tries other magnetic orders in r²SCAN only. PBEsol and RPBE use r²SCAN's structures, scaled evenly to their own mean volume of the two leads."}, "checks_and_errors": {"resistance": "This method missed its lab check. On sharp joins of 27 pairs of elemental metals, the main method differed from the resistances measured in cold, mostly sputtered multilayers by a factor of 1.8 on average, with 16 too high, and several off by over threefold. A magnet counted by a quarter of the sum of its two spins' resistances. Without the 4 pairs that mix most in those samples the mean factor was 1.6. Where two pairs' measurements differ by over 75%, it ordered them rightly 83% of the time. Through a layer of h-BN it was many orders of magnitude under the one measurement, whose transferred sheet may not have been in clean contact. We found no usable measurement for a conducting liner, a residue or a compound's join. As a second code, SIESTA with TBtrans repeated 88 of our smaller junctions in PBEsol, on the same structures and by the same formula. Of those, 53 had a liner or residue, and 81 were drawn at random. It gave no result on 2 more. It hadn't finished 2 more. Our DFT code's whole resistance differed from SIESTA's by a median 1.9%, and by at most 17%.", "adhesion": "Works of adhesion missed our lab check, on 12 similar pairs, nearly all with Cu. Clean cells at 0 K differed from the measurements, most of which were made hot, by 99% of their size on average (10 too high).", "our_tests_of_these_stacks": "In 12 stacks, longer leads with refined k-points moved the resistance by under 4%, but by 9% through graphene. In eight, denser k-points moved the work by under 1%. The structure is far less sure. Nearly tied forms have differed twofold in resistance. In ten such joins a repeat of 1.6 to 2 times the area, with nearly the same amount, changed the resistance by a median 11% and by up to 33%. It changed the work by a median 11% and by up to 43%, except that the weakest join's doubled. Those changes include any misses of the searches. In 12 drawn at random, a search of twice the effort from another seed ended over 0.01 J/m² lower twice and higher twice, by up to 0.09 J/m² (about 4% of a typical work). ", "limits": "A join with foreign atoms is in the lowest form that was found with the conductors' faces free to rearrange, and not as a process would leave it. Leads of one conductor are aligned or twinned, so their clean join has no ordinary grain boundary and little or no resistance, whereas two conductors' has its own. The repeat is too small for wide islands. Semilocal functionals can make an oxide or a halide conduct too well."}, "layers_in_r²SCAN": {"lower Cu": {"crystal": "fcc", "surface_cells": 9, "principal_strains_in_the_plane_percent": [0.0, 0.0], "strain_along_the_normal_percent": 0.0}, "O": {"atoms": {"O": 2}, "atoms_per_nm2": 3.5, "range_of_their_heights_A": 0.0}, "upper Cu": {"crystal": "fcc", "surface_cells": 9, "principal_strains_in_the_plane_percent": [0.0, 0.0], "strain_along_the_normal_percent": 0.0, "least_angle_between_its_closest_rows_and_those_of_the_crystal_below_deg": 0}, "the_conductor's_atoms_at_the_join_beyond_two_perfect_faces": -1}, "resistance": {"by_method": {"r²SCAN": {"specific_resistance_fOhm_m2": 0.493, "conductance_per_fOhm_m2": 0.7182, "perfect_crystal's_ballistic_conductance_per_fOhm_m2": 1.11, "percent_of_channels_reflected": 35.4, "change_in_the_resistance_on_every_other_k_point_percent": 2.8}, "PBEsol": {"specific_resistance_fOhm_m2": 0.482, "conductance_per_fOhm_m2": 0.7246, "perfect_crystal's_ballistic_conductance_per_fOhm_m2": 1.11, "percent_of_channels_reflected": 34.9, "change_in_the_resistance_on_every_other_k_point_percent": 2.7}, "LAK": {"specific_resistance_fOhm_m2": 0.501, "conductance_per_fOhm_m2": 0.7126, "perfect_crystal's_ballistic_conductance_per_fOhm_m2": 1.11, "percent_of_channels_reflected": 35.7, "change_in_the_resistance_on_every_other_k_point_percent": 1.6}}, "range_across_methods_as_percent_of_their_mean": 3.9, "what_it_adds_to_a_via_of_10_by_10_nm_in_r²SCAN_ohm": 4.93}, "adhesion": {"the weakest cut": {"work_of_separation_J_m2": {"r²SCAN": 2.52, "PBEsol": 2.66, "RPBE": 1.68}, "O_atoms_on_each_half": {"lower": 1, "upper": 1}, "outer_layers_of_each_relaxed_half_ending_at_its_face": {"lower": "9 Cu / 8 Cu / 1 O", "upper": "9 Cu / 9 Cu / 1 O"}, "work_functions_of_the_parted_faces_in_r²SCAN_eV": {"lower half": 4.66, "upper half": 4.75}}}, "other_low_forms": [{"r²SCAN_energy_over_the_given_form_J_m2": 0.02, "r²SCAN_specific_resistance_fOhm_m2": 0.394}, {"r²SCAN_energy_over_the_given_form_J_m2": 0.092, "the_conductor's_atoms_at_the_join_beyond_two_perfect_faces": 0, "r²SCAN_specific_resistance_fOhm_m2": 0.438}], "with_copper_for_comparison": {"Cu(111) | about 3 O atoms per nm² | Cu(111)": {"specific_resistance_fOhm_m2": {"r²SCAN": 0.345, "PBEsol": 0.337, "LAK": 0.352}, "work_of_separation_J_m2": {"r²SCAN": 2.54, "PBEsol": 2.65, "RPBE": 1.66}}}, "bonds_and_charges_in_r²SCAN": {"O": {"its_atoms": {"O": {"atoms": 2, "mean_bader_charge_e": -1.1}}, "their_neighbours": {"O-O": {"shortest_A": 2.81}, "O-Cu": {"shortest_A": 1.94, "within_2.38_A": {"for_each_atom": 5.0, "mean_A": 1.99}}}, "the_leads'_atoms_that_it_touches_beyond_that_range": {"Cu": {"atoms": 10, "mean_bader_charge_e": 0.19}}}, "the leads' deeper relaxed planes": {"lower Cu": {"Cu": {"atoms": 25, "mean_bader_charge_e": 0.01}}, "upper Cu": {"Cu": {"atoms": 27, "mean_bader_charge_e": 0.0}}}, "net_bader_charge_e_per_nm2": {"O": -3.8}}, "notes": ["From the bottom up, the repeat's layers of atoms around the O are 9 Cu / 9 Cu / 8 Cu + 2 O / 9 Cu / 9 Cu, with 1.8, 1.9, 1.9 and 1.8 Å between their mean heights. The plane there that the fewest bonds between the leads' atoms cross has 84% as many as in the lower crystal, counting a bond as fading from 2.6 to 2.91 Å."], "structure": {"about": "The relaxed slab. Its first 27 atoms and its next 27 are perfect crystal, which the lower and the upper lead continue.", "cell_A": [[7.5851, 0.0, 0.0], [0.0, 7.5851, 0.0], [0.0, 0.0, 37.0]], "atoms_A": [["Cu", 1.264, 1.264, 10.076], ["Cu", 1.264, 3.793, 10.076], ["Cu", 1.264, 6.321, 10.076], ["Cu", 3.793, 1.264, 10.076], ["Cu", 3.793, 3.793, 10.076], ["Cu", 3.793, 6.321, 10.076], ["Cu", 6.321, 1.264, 10.076], ["Cu", 6.321, 3.793, 10.076], ["Cu", 6.321, 6.321, 10.076], ["Cu", 0.0, 0.0, 8.288], ["Cu", 0.0, 2.528, 8.288], ["Cu", 0.0, 5.057, 8.288], ["Cu", 2.528, 0.0, 8.288], ["Cu", 2.528, 2.528, 8.288], ["Cu", 2.528, 5.057, 8.288], ["Cu", 5.057, 0.0, 8.288], ["Cu", 5.057, 2.528, 8.288], ["Cu", 5.057, 5.057, 8.288], ["Cu", 6.321, 6.321, 6.5], ["Cu", 6.321, 1.264, 6.5], ["Cu", 6.321, 3.793, 6.5], ["Cu", 1.264, 6.321, 6.5], ["Cu", 1.264, 1.264, 6.5], ["Cu", 1.264, 3.793, 6.5], ["Cu", 3.793, 6.321, 6.5], ["Cu", 3.793, 1.264, 6.5], ["Cu", 3.793, 3.793, 6.5], ["Cu", 0.0, 0.0, 26.343], ["Cu", 0.0, 2.528, 26.343], ["Cu", 0.0, 5.057, 26.343], ["Cu", 2.528, 0.0, 26.343], ["Cu", 2.528, 2.528, 26.343], ["Cu", 2.528, 5.057, 26.343], ["Cu", 5.057, 0.0, 26.343], ["Cu", 5.057, 2.528, 26.343], ["Cu", 5.057, 5.057, 26.343], ["Cu", 1.264, 1.264, 28.131], ["Cu", 1.264, 3.793, 28.131], ["Cu", 1.264, 6.321, 28.131], ["Cu", 3.793, 1.264, 28.131], ["Cu", 3.793, 3.793, 28.131], ["Cu", 3.793, 6.321, 28.131], ["Cu", 6.321, 1.264, 28.131], ["Cu", 6.321, 3.793, 28.131], ["Cu", 6.321, 6.321, 28.131], ["Cu", 2.528, 2.528, 29.919], ["Cu", 2.528, 5.057, 29.919], ["Cu", 2.528, 0.0, 29.919], ["Cu", 5.057, 2.528, 29.919], ["Cu", 5.057, 5.057, 29.919], ["Cu", 5.057, 0.0, 29.919], ["Cu", 0.0, 2.528, 29.919], ["Cu", 0.0, 5.057, 29.919], ["Cu", 0.0, 0.0, 29.919], ["Cu", 6.369, 6.369, 17.313], ["Cu", 6.318, 1.269, 17.314], ["Cu", 6.375, 3.905, 17.316], ["Cu", 1.267, 6.316, 17.314], ["Cu", 1.216, 1.216, 17.313], ["Cu", 3.907, 6.375, 17.315], ["Cu", 3.679, 1.211, 17.315], ["Cu", 1.21, 3.679, 17.316], ["Cu", 5.106, 5.106, 15.437], ["Cu", 5.063, 0.019, 15.474], ["Cu", 5.032, 2.554, 15.39], ["Cu", 0.018, 5.063, 15.474], ["Cu", 0.0, 0.0, 15.479], ["Cu", 7.566, 2.522, 15.474], ["Cu", 2.553, 5.031, 15.389], ["Cu", 2.522, 7.567, 15.474], ["Cu", 2.479, 2.479, 15.437], ["Cu", 3.793, 3.793, 13.644], ["Cu", 3.804, 6.325, 13.662], ["Cu", 3.781, 1.26, 13.662], ["Cu", 6.325, 3.804, 13.661], ["Cu", 6.336, 6.336, 13.658], ["Cu", 6.316, 1.269, 13.669], ["Cu", 1.26, 3.781, 13.661], ["Cu", 1.269, 6.316, 13.669], ["Cu", 1.249, 1.249, 13.658], ["Cu", 2.524, 2.523, 11.863], ["Cu", 2.529, 5.056, 11.869], ["Cu", 2.529, -0.003, 11.871], ["Cu", 5.056, 2.529, 11.869], ["Cu", 5.061, 5.062, 11.863], ["Cu", 5.056, 0.003, 11.871], ["Cu", -0.003, 2.528, 11.87], ["Cu", 0.003, 5.057, 11.87], ["Cu", 0.0, 0.0, 11.869], ["Cu", 2.477, 2.477, 19.194], ["Cu", 2.553, 5.031, 19.244], ["Cu", 2.522, 7.566, 19.155], ["Cu", 5.032, 2.554, 19.243], ["Cu", 5.108, 5.108, 19.194], ["Cu", 5.064, 0.019, 19.155], ["Cu", 7.567, 2.521, 19.156], ["Cu", 0.018, 5.063, 19.156], ["Cu", 0.0, 0.0, 19.151], ["Cu", 3.793, 3.793, 20.986], ["Cu", 3.804, 6.326, 20.968], ["Cu", 3.781, 1.259, 20.968], ["Cu", 6.326, 3.804, 20.968], ["Cu", 6.337, 6.337, 20.974], ["Cu", 6.317, 1.268, 20.961], ["Cu", 1.259, 3.781, 20.968], ["Cu", 1.268, 6.317, 20.962], ["Cu", 1.248, 1.248, 20.974], ["Cu", 5.063, 5.063, 22.766], ["Cu", 5.057, 0.002, 22.759], ["Cu", 5.057, 2.529, 22.759], ["Cu", 0.002, 5.056, 22.759], ["Cu", 0.0, 0.0, 22.763], ["Cu", -0.002, 2.529, 22.759], ["Cu", 2.529, 5.056, 22.759], ["Cu", 2.529, -0.002, 22.759], ["Cu", 2.523, 2.522, 22.766], ["Cu", 6.323, 6.323, 24.554], ["Cu", 6.321, 1.265, 24.548], ["Cu", 6.322, 3.792, 24.55], ["Cu", 1.265, 6.32, 24.548], ["Cu", 1.263, 1.262, 24.554], ["Cu", 1.264, 3.793, 24.55], ["Cu", 3.792, 6.322, 24.55], ["Cu", 3.793, 1.264, 24.55], ["Cu", 3.793, 3.793, 24.546], ["O", 4.784, 2.8, 17.318], ["O", 2.798, 4.788, 17.318]]}, "run_times": ["r²SCAN relaxation of a bulk crystal, in our DFT code (1 atoms): 12 s on 16 vCPUs (Intel Xeon).", "r²SCAN relaxation of the bulk crystals on their common plane lattice, in our DFT code (1 atoms): 8 s on 16 vCPUs (AMD EPYC).", "search for the stack's forms with the learned potentials PET-MAD-XS and PET-MAD, 4 runs (127 atoms): 2,133 to 2,878 s each on 16 vCPUs (AMD EPYC).", "r²SCAN relaxation of the stack, in our DFT code, 14 runs (125 to 128 atoms): 419 to 3,157 s each on 16 vCPUs (AMD EPYC, AMD EPYC 9R45, Intel Xeon, Intel Xeon 6975P-C, Intel Xeon Platinum 8259CL, Intel Xeon Platinum 8488C).", "r²SCAN single point of a strained bulk crystal, in our DFT code (1 atoms): 15 s on 16 vCPUs (Intel Xeon 6975P-C).", "r²SCAN single point, in our DFT code, 3 runs (127 to 128 atoms): 63 to 71 s each on one H100.", "search for the weakest cut with the learned potentials PET-MAD-XS and PET-MAD, 2 runs (127 atoms): 218 to 265 s each on 16 vCPUs (AMD EPYC).", "r²SCAN relaxation of one of the parted halves, in our DFT code, 12 runs (55 to 72 atoms): 95 to 499 s each on 16 vCPUs (AMD EPYC, Intel Xeon).", "r²SCAN single point, in our DFT code, 2 runs (63 to 64 atoms): 690 to 1,971 s each on 16 vCPUs (AMD EPYC, Intel Xeon).", "PBEsol relaxation of a bulk crystal, in our DFT code (1 atoms): 8 s on 16 vCPUs (AMD EPYC).", "PBEsol single point, in our DFT code, 2 runs (63 to 64 atoms): 557 to 614 s each on 16 vCPUs (Intel Xeon).", "RPBE relaxation of a bulk crystal, in our DFT code (1 atoms): 8 s on 16 vCPUs (Intel Xeon).", "RPBE single point, in our DFT code, 2 runs (63 to 64 atoms): 971 to 1,165 s each on 16 vCPUs (Intel Xeon).", "PBEsol single point, in our DFT code (127 atoms): 33 s on one H100.", "RPBE single point, in our DFT code (127 atoms): 36 s on one H100.", "r²SCAN transmission in our DFT code, 3 runs (217 to 218 atoms): 91 to 103 s each on one H100.", "PBEsol transmission in our DFT code (217 atoms): 120 s on one H100.", "LAK transmission in our DFT code (217 atoms): 115 s on one H100."]}